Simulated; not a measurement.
{"formula": "Ti5Sn3", "space_group": "P6_3/mcm", "property": "Raman spectrum", "method": {"name": "harmonic modes at Γ, from force constants by perturbation theory in r²SCAN", "program": "The DFT code, with our own scripts for the modes and their symmetries", "known_error": "In our tests on 8 metals, half of 23 measured Raman lines were met within 2.1%, but three were 13 to 15% off."}, "notes": ["The lines' areas aren't calculated.", "The k-points can move a metal's low modes far: in our tests a denser mesh raised one by half in one metal, and made a large imaginary one real in another.", "The values leave out spin–orbit coupling."], "caution": "Some of these results are doubtful; see the notes after them.", "values": {"lines_allowed_by_symmetry": 10, "strongest_line_cm-1": null, "strongest_line_percent_of_area": null, "strongest_line_efficiency_1e-9_per_cm_per_sr": null, "total_efficiency_1e-9_per_cm_per_sr": null, "lines": [{"frequency_cm-1": 86, "symmetry": "E1g", "kinetic_energy_and_motion": "Sn 64%, Ti 36%"}, {"frequency_cm-1": 109, "symmetry": "E2g", "kinetic_energy_and_motion": "Sn 72%, Ti 28%"}, {"frequency_cm-1": 118, "symmetry": "A1g", "kinetic_energy_and_motion": "Sn 51%, Ti 49%"}, {"frequency_cm-1": 149, "symmetry": "E2g", "kinetic_energy_and_motion": "Ti 89%"}, {"frequency_cm-1": 156, "symmetry": "E2g", "kinetic_energy_and_motion": "Sn 78%, Ti 22%"}, {"frequency_cm-1": 196, "symmetry": "E1g", "kinetic_energy_and_motion": "Ti 78%, Sn 22%"}, {"frequency_cm-1": 196, "symmetry": "A1g", "kinetic_energy_and_motion": "Ti 51%, Sn 49%"}, {"frequency_cm-1": 250, "symmetry": "E2g", "kinetic_energy_and_motion": "Ti 82%, Sn 18%"}, {"frequency_cm-1": 274, "symmetry": "E1g", "kinetic_energy_and_motion": "Ti 87%"}, {"frequency_cm-1": 280, "symmetry": "E2g", "kinetic_energy_and_motion": "Ti 79%, Sn 21%"}], "optical_modes_by_where_symmetry_allows_them": {"Raman": "2A1g + 3E1g + 5E2g", "infrared": "2A2u + 4E1u", "neither Raman nor infrared": "3A2g + B1g + 3B1u + 2B2g + 2B2u + 3E2u"}}, "structure": {"cell": {"a": 8.04, "c": 5.426}, "sites": [["Ti", "4d", "1/3", "2/3", 0], ["Ti", "6g", 0.2441, 0, 0.25], ["Sn", "6g", 0.6088, 0, 0.25]], "relaxed_in": "r²SCAN", "starting_structure": "a measured one from the Crystallography Open Database"}, "ground_state": {"method": "r²SCAN", "program": "dft", "energy_above_hull_meV_per_atom": 0, "magnetic_order": "none"}, "notes_on_the_results": {"notes": ["In r²SCAN the crystal has no gap, so any laser would be in resonance.", "A separate calculation of its harmonic spectrum, by frozen waves, found no imaginary mode at its own wavevectors."]}, "run_times": {"this_property": ["r²SCAN DFPT Γ-point phonons with their ground state (16 atoms, 324 k-points): 13 min on 16 vCPUs (AMD EPYC)."]}}